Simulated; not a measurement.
{"formula": "BaZnF6", "space_group": "R-3m", "property": "phonon spectrum", "method": {"name": "harmonic phonons by finite displacements in r²SCAN", "program": "Our DFT code for the forces and phonopy 4.13 for the interpolation, with our own scripts for the force constants and sums", "known_error": "In our tests of r²SCAN, 11 of 136 crystals with a measured structure had an imaginary mode, and in 7 crystals whose lowest mode was at 20i to 73i cm⁻¹, VASP's lay within 9 cm⁻¹ of it."}, "notes": ["The force constants are from frozen waves at 4 distinct wavevectors, on a superlattice that is at least 12 Å across.", "In its magnetic state the force constants repeat in a cell 2 times the primitive one, in which modes are counted.", "The modes are counted in a larger cell than the crystal's primitive one, and each wave holds several of the crystal's own. So Γ, the zone's boundary and a wave that doubles the cell are here the larger cell's, and no frequency counts as the crystal's value at one of those.", "A negative frequency is an imaginary one.", "Wavevectors q are in the reciprocal axes of the conventional cell.", "The remaining notes are on the crystal's structure and ground state.", "r²SCAN can choose the wrong magnetic order, or give one to a crystal that really has none."], "caution": "Some of these results are doubtful; see the notes after them.", "structure": {"cell": {"a": 7.424, "c": 7.057}, "sites": [["Ba", "3a", 0, 0, 0], ["Zn", "3b", 0, 0, 0.5], ["F", "18h", 0.1156, 0.8844, 0.6612]], "relaxed_in": "r²SCAN", "starting_structure": "a calculated one from the Alexandria database"}, "values": {"has_imaginary_modes": true, "most_imaginary_frequency_cm-1": -46, "most_imaginary_at": "Γ, in the larger cell", "highest_frequency_cm-1": 529, "dispersion_in_the_larger_cell_cm-1": {"(ζ, 0, 0)": {"ζ = 0": [-46, 0, 0, 0, 91, 91, 94, 94, 99, 109, 109, 111, 111, 111, 116, 126, 131, 131, 133, 184, 204, 204, 212, 212, 223, 223, 227, 227, 242, 242, 250, 250, 253, 257, 274, 312, 360, 360, 367, 367, 464, 474, 489, 489, 496, 496, 509, 524], "ζ = 3/4*": [44, 45, 56, 58, 63, 78, 79, 81, 87, 108, 111, 111, 118, 119, 124, 132, 135, 136, 151, 169, 203, 207, 211, 213, 224, 226, 226, 233, 244, 246, 248, 251, 252, 268, 289, 290, 357, 359, 360, 362, 461, 464, 492, 500, 501, 502, 523, 525], "ζ = 3/2": [45, 51, 59, 60, 69, 76, 79, 89, 92, 93, 114, 114, 121, 126, 127, 131, 136, 138, 140, 161, 202, 205, 211, 214, 220, 227, 231, 233, 243, 249, 251, 252, 254, 271, 286, 289, 355, 355, 360, 375, 461, 463, 488, 498, 501, 503, 521, 526]}, "(ζ, ζ, 0)": {"ζ = 0": [-46, 0, 0, 0, 91, 91, 94, 94, 99, 109, 109, 111, 111, 111, 116, 126, 131, 131, 133, 184, 204, 204, 212, 212, 223, 223, 227, 227, 242, 242, 250, 250, 253, 257, 274, 312, 360, 360, 367, 367, 464, 474, 489, 489, 496, 496, 509, 524], "ζ = 1/3*": [37, 51, 64, 68, 79, 79, 81, 84, 92, 97, 107, 114, 119, 121, 122, 133, 135, 137, 152, 152, 205, 207, 209, 209, 218, 221, 235, 238, 239, 242, 254, 254, 257, 267, 284, 294, 355, 358, 368, 369, 462, 463, 491, 496, 500, 505, 519, 521], "ζ = 1/2": [45, 51, 59, 60, 69, 76, 79, 89, 92, 93, 114, 114, 121, 126, 127, 131, 136, 138, 140, 161, 202, 205, 211, 214, 220, 227, 231, 233, 243, 249, 251, 252, 254, 271, 286, 289, 355, 355, 360, 375, 461, 463, 488, 498, 501, 503, 521, 526]}, "(0, 0, ζ)": {"ζ = 0": [-46, 0, 0, 0, 91, 91, 94, 94, 99, 109, 109, 111, 111, 111, 116, 126, 131, 131, 133, 184, 204, 204, 212, 212, 223, 223, 227, 227, 242, 242, 250, 250, 253, 257, 274, 312, 360, 360, 367, 367, 464, 474, 489, 489, 496, 496, 509, 524], "ζ = 3/8*": [-30, 39, 39, 53, 77, 77, 89, 89, 96, 96, 101, 101, 123, 123, 127, 131, 131, 132, 147, 180, 204, 204, 214, 214, 225, 225, 231, 231, 244, 244, 246, 246, 247, 264, 284, 301, 357, 357, 362, 362, 463, 467, 494, 494, 501, 501, 519, 526], "ζ = 3/4": [50, 51, 55, 55, 55, 55, 80, 81, 98, 98, 99, 99, 129, 129, 130, 130, 133, 133, 165, 169, 208, 208, 209, 209, 229, 229, 230, 230, 245, 245, 247, 247, 262, 263, 287, 287, 357, 357, 357, 357, 459, 459, 501, 501, 501, 501, 529, 529]}}, "density_of_states": {"bin_width_cm-1": 40, "percent_of_modes": [1, 11, 15, 13, 1, 17, 13, 4, 4, 4, 0, 4, 10, 3], "percent_imaginary": 0.2}, "mean_frequency_cm-1": null, "zero_point_energy_meV_per_atom": null, "vibrational_entropy_J_per_K_mol_atoms": null, "isochoric_heat_capacity_J_per_K_mol_atoms": null}, "ground_state": {"method": "r²SCAN", "program": "our DFT code", "energy_above_hull_meV_per_atom": 75, "magnetic_order": "antiferromagnetic"}, "notes_on_the_results": {"notes": ["No Born charges could be had, so the LO–TO splitting is left out near Γ, and the top of each band of modes may be too low. So may the highest frequency, and any gap between the bands may be too wide or not be real.", "There are imaginary modes at 1 of the 4 wavevectors that were calculated. The lowest calculated mode is 46i cm⁻¹ at Γ. It has 100% of its kinetic energy on F, and moves the atoms mostly perpendicular to c. F moves furthest. So the crystal would distort at 0 K, unless zero-point motion prevents it. Heat can make such a structure stable, which harmonic phonons can't show.", "At Γ the optical modes are at 46i, 91 (×2), 94 (×2), 99, 109 (×2), 111 (×2), 111, 116, 126, 131 (×2), 133, 184, 204 (×2), 212 (×2), 223 (×2), 227 (×2), 242 (×2), 250 (×2), 253, 257, 274, 312, 360 (×2), 367 (×2), 464, 474, 489 (×2), 496 (×2), 509 and 524 cm⁻¹.", "On the zone's boundary, where a wave doubles the cell, the lowest mode at each point is 45 cm⁻¹ at q = (1/2, 0, 1/2), 50 cm⁻¹ at q = (0, 0, 3/4) and 60 cm⁻¹ at q = (0, 1/2, 1/4).", "The sums over the modes don't count as values, since they need every mode to be real. With every imaginary mode, which is 0.2% of all, taken as a real one of the same size, the sums over the zone give a mean frequency of 234 cm⁻¹, a zero-point energy of 43.6 meV per atom, and at 298 K an entropy of 29.0 and a heat capacity of 21.9 J/(K·mol of atoms). The lowest gap in the spectrum runs from 184 to 202 cm⁻¹.", "The forces are those of its calculated antiferromagnetic order at 0 K.", "The dispersion's lines are in the reciprocal axes of the conventional cell, and run from Γ up to the wave that doubles the cell in which modes are counted, so each point also has the modes that are folded onto it. A point with * is interpolated, which is least sure for the lowest branches, and can make a real mode imaginary. Without the LO–TO splitting, its longitudinal modes may be too low at ζ = 0, and any interpolated point is less sure.", "The remaining notes are on the crystal's structure and ground state.", "The crystal's relaxation began in space group C2/m with 8 atoms in the primitive cell, and ended within 0.03 Å of the higher symmetry of space group R-3m.", "In r²SCAN, a gap as narrow as this crystal's is often half the real one, or less."]}, "run_times": {"this_property": ["Our DFT code, r²SCAN single point, 51 runs (spin-polarised): from 26 s (32 atoms, 200 k-points) to 2.6 min (64 atoms, 100 k-points) on 16 vCPUs, summing to 83 min.", "Our DFT code, PBEsol single point (32 atoms, 25 k-points, spin-polarised): 20 s on 4 vCPUs (AMD EPYC).", "Our DFT code, PBEsol single point (32 atoms, 245 k-points, spin-polarised): 24 s on 16 vCPUs (AMD EPYC).", "Our DFT code, PBEsol relaxation (32 atoms, 108 k-points, spin-polarised, 6 steps): 17 s on 16 vCPUs (AMD EPYC).", "Our DFT code, PBEsol single point with band energies (32 atoms, 245 k-points, bands at 90 k-points, spin-polarised): 49 s on 16 vCPUs (AMD EPYC).", "phonopy, phonon spectrum and thermal properties from given force constants (16 atoms): 2 s on 4 vCPUs (AMD EPYC).", "phonopy, phonon density of states from given force constants (16 atoms): 2 s on 4 vCPUs (AMD EPYC).", "phonopy, phonon dispersion from given force constants (16 atoms): 1 s on 4 vCPUs (AMD EPYC).", "Together these used 23 vCPU-hours."]}}